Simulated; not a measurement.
{"formula": "AuCl", "space_group": "I4_1/amd", "property": "self-trapping of a carrier as a small polaron", "of": {"carrier": "electron"}, "method": {"name": "r²SCAN+rVV10 supercell at one k-point, searched from several distortions in PBEsol, with the carrier's self-interaction avoided by taking its energy from an orbital of the distorted, neutral cell and its forces from a run with a twentieth of it, and corrected for the cell's size", "program": "VASP 6.6.1, with our DFT code for the permittivities, and pydefect 0.10.1 for the correction", "known_error": "In 34 cases in oxides and halides, of which only three were free holes, it agreed with measurement on whether a carrier traps itself."}, "notes": ["A starting distortion around a single atom was calculated for Au, and for no other element.", "The values leave out spin–orbit coupling.", "The remaining notes are on the crystal's structure and ground state.", "In our tests on compounds of Rh, Ir, Pd, Pt or Au with oxygen or a halogen, the gap in r²SCAN+rVV10 was typically 30 to 50% narrower than HSE06's, which may itself be too wide.", "With spin–orbit coupling a gap in r²SCAN+rVV10 is usually too narrow, so it needn't be nearer the real one than the gap without."], "values": {"trapping_energy_eV": 0.0}, "structure": {"origin_choice": 2, "cell": {"a": 6.723, "c": 8.588}, "sites": [["Au", "8c", 0, 0, 0], ["Cl", "8e", 0, 0.25, 0.1844]], "relaxed_in": "r²SCAN+rVV10", "starting_structure": "a calculated one from the Materials Project"}, "ground_state": {"method": "r²SCAN+rVV10", "program": "our DFT code", "energy_above_hull_meV_per_atom": 9, "magnetic_order": "none"}, "notes_on_the_results": {"notes": ["The supercell has 48 atoms, and its images lie 10.9 Å apart. In that cell, at one mean-value k-point, away from Γ, VASP relaxed two starting distortions with PBEsol, and then with r²SCAN+rVV10 the lowest that stayed localised and the likeliest that didn't. In r²SCAN+rVV10, at that k-point, the undistorted cell's lowest empty orbital is 59% on Au and 41% on Cl, counting only what lies within spheres about the atoms, which would miss much of it if it is s-like. The electron's level is the energy of the lowest empty orbital of the distorted, neutral cell.", "A localised electron is only metastable, and costs 0.20 eV more than a free one at the conduction-band bottom. So the trapping energy is given as 0. Its level lies 0.59 eV below that edge, and the distortion costs 0.79 eV.", "33% of its orbital is on one Au, with 22% in all on two Cl nearby. The Au's 2 bonds to Cl, of 2.31 Å, lengthen by 0.36 Å.", "These energies already include pydefect's correction for the cell's small size, mostly for the ions' polarisation beyond it. It lowers the electron's energy by 0.03 eV and deepens its level by 0.06 eV, but those parts depend on the supercell, and only the totals belong to the crystal. The correction uses a high-frequency permittivity of 5.2 to 5.3 by axis, and a static permittivity of 5.6 to 5.7 by axis."]}, "run_times": {"this_property": ["Our DFT code, r²SCAN single point, 2 runs (8 atoms): 6 s (75 k-points) and 8 s (192 k-points) on 4 vCPUs (AMD EPYC).", "Our DFT code, r²SCAN single point with band energies, 2 runs (8 atoms, 75 k-points): 6 s (bands at 3 k-points) and 9 s (bands at 59 k-points) on 4 vCPUs (AMD EPYC).", "Our DFT code, r²SCAN DFPT Γ-point phonons, permittivity and Born charges with their ground state (8 atoms, 72 k-points, 6×6×6 k-mesh for the density and further k-points of its own for the field's response): 42 s on 16 vCPUs (AMD EPYC).", "pydefect, finite-size charge corrections, 3 runs: 2 to 4 s each on 4 vCPUs (AMD EPYC), summing to 9 s."]}}